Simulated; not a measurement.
{"formula": "Y12SnSi4S28", "space_group": "P1", "property": "spin–orbit splittings at the band edges", "method": {"name": "r²SCAN with spin–orbit coupling", "program": "dft", "known_error": "In our tests on 11 semiconductors with no atom heavier than tellurium, r²SCAN's split-off energies were typically 5% under the measured ones (in Carrier and Wei, arXiv:cond-mat/0403409), while its gaps are usually too narrow, and its spin splittings have had only one test against measurement (Sakano et al., arXiv:1205.3005)."}, "notes": ["The bands, and so the gap, were made self-consistent with spin–orbit coupling, with no atom moved.", "But for a few atoms, the crystal's cell is nearly 2 copies of a smaller one. The smaller cell's bands and phonon branches are folded into this one's zone, so a gap may be direct, or a state or mode lie at Γ, only by that folding.", "Coordinates of k are in the reciprocal axes of the conventional cell.", "The remaining notes are on the crystal's structure and ground state.", "The gap in r²SCAN is typically 20 to 30% too narrow, by our tests."], "structure": {"cell": {"a": 9.852, "b": 11.456, "c": 11.383, "alpha": 120.12, "beta": 115.61, "gamma": 90.01}, "sites": [["Y", "1a", 0, 0, 0], ["Y", "1a", -0.0003, 0.5346, 0.02], ["Y", "1a", 0.0909, 0.821, 0.5885], ["Y", "1a", 0.1038, 0.3024, 0.6087], ["Y", "1a", 0.2135, 0.9355, 0.3634], ["Y", "1a", 0.2386, 0.4638, 0.3782], ["Y", "1a", 0.5014, 0.0505, 0.1004], ["Y", "1a", 0.5195, 0.5811, 0.112], ["Y", "1a", 0.6417, 0.211, 0.8691], ["Y", "1a", 0.6484, 0.6973, 0.8915], ["Y", "1a", 0.7305, 0.5067, 0.4656], ["Y", "1a", 0.7418, 0.9831, 0.457], ["Sn", "1a", 0.8707, 0.2287, 0.2383], ["Si", "1a", 0.2014, 0.7518, 0.8961], ["Si", "1a", 0.2056, 0.2632, 0.9161], ["Si", "1a", 0.536, 0.3427, 0.5693], ["Si", "1a", 0.5367, 0.8466, 0.5737], ["S", "1a", 0.0199, 0.4698, 0.4844], ["S", "1a", 0.0354, 0.0056, 0.503], ["S", "1a", 0.1233, 0.1594, 0.3305], ["S", "1a", 0.1251, 0.6667, 0.336], ["S", "1a", 0.2014, 0.5718, 0.9019], ["S", "1a", 0.2044, 0.0759, 0.9092], ["S", "1a", 0.2805, 0.9379, 0.1245], ["S", "1a", 0.2931, 0.453, 0.1408], ["S", "1a", 0.3388, 0.7831, 0.807], ["S", "1a", 0.3552, 0.2986, 0.8387], ["S", "1a", 0.3914, 0.4565, 0.6531], ["S", "1a", 0.3963, 0.9648, 0.6596], ["S", "1a", 0.451, 0.8047, 0.3459], ["S", "1a", 0.4511, 0.3054, 0.3426], ["S", "1a", 0.5314, 0.1546, 0.56], ["S", "1a", 0.5417, 0.6672, 0.5834], ["S", "1a", 0.6071, 0.8225, 0.1408], ["S", "1a", 0.6246, 0.3, 0.1414], ["S", "1a", 0.7096, 0.4898, 0.9823], ["S", "1a", 0.7093, 0.9869, 0.9843], ["S", "1a", 0.7628, 0.4869, 0.7103], ["S", "1a", 0.7643, 0.9914, 0.7161], ["S", "1a", 0.7739, 0.6973, 0.3974], ["S", "1a", 0.7754, 0.1937, 0.3983], ["S", "1a", 0.9631, 0.787, 0.0718], ["S", "1a", 0.9673, 0.2744, 0.0883], ["S", "1a", 0.9775, 0.2671, 0.7765], ["S", "1a", 0.9766, 0.7544, 0.7484]], "relaxed_in": "r²SCAN", "starting_structure": "a guess, made by putting other elements into another crystal's structure, and relaxing or resizing it with learned potentials"}, "values": {"r²SCAN_gap_without_the_coupling_eV": 1.99, "r²SCAN_gap_with_the_coupling_eV": 1.99, "valence_top_at": "near k = (0.04, −0.13, 0.31)", "conduction_bottom_at": "zone-boundary point k = (0, 0, 0.5)", "valence_spin_splitting_meV": 7, "conduction_spin_splitting_meV": 0, "conduction_spin_splitting_coefficient_α_eV_Å": "under 0.05"}, "ground_state": {"method": "r²SCAN", "program": "dft", "energy_above_hull_meV_per_atom": 5, "magnetic_order": "none"}, "notes_on_the_results": {"notes": ["Without the coupling, neither edge is a threefold level that lies clear of the other bands, so no split-off energy is given.", "Spins at the valence edge: the band's two branches lie 6.6 meV apart. The edge lies 0.189 Å⁻¹ from the zone-boundary point k = (0, 0, 0.5), where time reversal makes them meet, and 10.0 meV higher than the band there. That is more than the splitting, so the edge has been moved by something else, and no linear coefficient describes it.", "Spins at the conduction edge: the band's two branches lie within 1 meV of each other. Near the zone-boundary point k = (0, 0, 0.5) they have no splitting that is linear in k, or one with a coefficient under 0.05 eV Å. The fit gives about 0.012, which is too small to be resolved here."]}, "run_times": {"this_property": ["r²SCAN+SOC single point with band energies (45 atoms, 12 k-points, with a search for the band edges over many further k-points): 7.1 min on 16 vCPUs (AMD EPYC)."]}}